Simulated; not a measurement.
{"formula": "CuTaS3", "space_group": "P2_1/m", "property": "orbital make-up of the electronic states", "method": {"name": "r²SCAN+rVV10, with Löwdin's projections of the states", "program": "our DFT code", "known_error": "In our tests on 61 crystals, our DFT code and VASP agreed within 0.05 eV on a centre and 1 point on a share nine times in ten, but another choice of orbitals often changes a share by 10 to 60% of itself, and typically moves a centre by 0.1 eV, or by 0.3 for an early metal's d and 0.7 for a metal's p."}, "notes": ["Our DFT code projects the states on free atoms' orbitals, made orthogonal by Löwdin's method, and our own script averages over energy, so counts and shares are approximate.", "A shell's centre is the mean energy of the middle 80% of its filled states, over all its element's atoms, and its marks are the means around their 10% and 90% points. Its count includes its share of the bonds, so a formally empty shell has one too.", "Energies are from the valence-band top, and states are counted down to −12 eV, or −17 for Ta 5d and S 3p. A shell may have gaps between its marks, so its centre is a mean and needn't be a level. Weight in a distant band can pull a mark far out, and the centre too.", "The shares of the highest filled and the lowest empty state are means over any states that are degenerate with them. Those within 0.3 eV can differ, since a flatter band nearby can outweigh that state.", "The rest of the states lies in shells that aren't named, such as most elements' outer s, or in no orbital, as between the atoms. Most metals' empty p shells aren't projected on, so their neighbours' counts and shares take in part of that weight.", "These states are calculated without spin–orbit coupling, which would split Ta 5d.", "The remaining notes are on the crystal's structure and ground state.", "r²SCAN+rVV10 puts Cu's and Ag's filled d levels too high, so such a compound's gap is typically 0.6 to 1.1 eV too narrow, and can close."], "caution": "The crystal's structure or ground state is in some doubt; see the notes after the results.", "structure": {"cell": {"a": 5.95, "b": 3.463, "c": 9.872, "beta": 81.16}, "sites": [["Cu", "2e", 0.1353, 0.25, 0.249], ["Ta", "2e", 0.5117, 0.25, 0.6928], ["S", "2e", 0.2744, 0.25, 0.4531], ["S", "2e", 0.7664, 0.25, 0.232], ["S", "2e", 0.6952, 0.25, 0.8771]], "relaxed_in": "r²SCAN+rVV10", "starting_structure": "a calculated one from the Alexandria database"}, "values": {"filled_shells": {"Cu 3d": {"electrons_per_atom": 9.6, "centre_eV": -2.47, "lower_mark_eV": -4.2, "upper_mark_eV": -0.9}, "Ta 5d": {"electrons_per_atom": 3.7, "centre_eV": null, "lower_mark_eV": null, "upper_mark_eV": -1.2}, "S 3p": {"electrons_per_atom": 4.6, "centre_eV": -3.35, "lower_mark_eV": -5.5, "upper_mark_eV": -0.9}}, "shares_within_0.3_eV_of_the_valence_band_top_percent": {"S 3p": 53, "Cu 3d": 33, "Ta 5d": 12, "the rest": 3}, "shares_within_0.3_eV_of_the_conduction_band_bottom_percent": {"Ta 5d": 60, "S 3p": 27, "Cu 3d": 5, "the rest": 8}, "shares_of_the_highest_filled_state_percent": {"S 3p": 65, "Cu 3d": 29, "Ta 5d": 3, "the rest": 3}, "shares_of_the_lowest_empty_state_percent": {"Ta 5d": 64, "S 3p": 24, "Cu 3d": 2, "the rest": 10}}, "ground_state": {"method": "r²SCAN+rVV10", "program": "our DFT code", "energy_above_hull_meV_per_atom": 59, "magnetic_order": "none"}, "notes_on_the_results": {"notes": ["Part of Ta 5d lies far down, among the s bands, which pull its lower mark down to −10.2 eV, and can pull its centre too, which comes out at −3.95 eV, so neither is given as a value.", "The remaining notes are on the crystal's structure and ground state.", "The crystal's relaxation moved far from the starting structure.", "The crystal lies 59 meV per atom above another structure of this formula, a measured one (COD 1539850) in space group Pnma."]}, "run_times": {"this_property": ["Our DFT code, r²SCAN+rVV10 single point with density of states (10 atoms, 135 k-points, 960-point k-mesh for the density of states): 23 s on 16 vCPUs (AMD EPYC)."]}}